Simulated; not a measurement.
{"formula": "Ga2AsP", "space_group": "I-42d", "property": "point defect", "of": {"defect": "As on Ga's site"}, "method": {"name": "r²SCAN supercell at one k-point, searched from several starting structures in PBEsol, corrected for its size, and set against HSE06's band edges", "program": "VASP 6.6.1, with our DFT code for the band edges and the permittivity, and pydefect 0.10.1 for the correction"}, "notes": ["Charges from +2 to −4 were calculated, in a supercell of 48 atoms whose images lie 10.4 Å apart. There, at one mean-value k-point, away from Γ, VASP relaxed 22 defect structures with PBEsol, and then, with r²SCAN, the best at each charge that the defect held. A relaxation stops, often at its first step in the second functional, once it is predicted to gain under 4 meV more in the first or 8 meV in the second, and that gain is counted. One that runs out of steps may have up to 50 meV left. The size correction (after Kumagai and Oba) uses a static permittivity of 12.3 to 12.4 by axis.", "The remaining notes are on the crystal's structure and ground state.", "The gap in r²SCAN is typically 20 to 30% too narrow, by our tests."], "caution": "Some of these results are doubtful; see the notes after them.", "structure": {"cell": {"a": 5.558, "c": 11.104}, "sites": [["Ga", "8d", 0.2621, 0.25, 0.125], ["As", "4a", 0, 0, 0], ["P", "4b", 0, 0, 0.5]], "relaxed_in": "r²SCAN", "starting_structure": "a calculated one from the Alexandria database"}, "values": {"host_band_gap_eV": 2.05, "stable_charges": [2, 1, 0, -1, -2], "transition_levels": [{"charges": "+2/+1", "above_valence_band_eV": 0.47, "below_conduction_band_eV": 1.59}, {"charges": "+1/0", "above_valence_band_eV": 0.9, "below_conduction_band_eV": 1.15}, {"charges": "0/-1", "above_valence_band_eV": 1.81, "below_conduction_band_eV": 0.24}, {"charges": "-1/-2", "above_valence_band_eV": 2.02, "below_conduction_band_eV": 0.04}], "formation_energy_with_fermi_level_at_valence_band_top_eV": {"+2": 0.41, "+1": 0.88, "0": 1.78, "-1": 3.59, "-2": 5.61, "-3": 8.13, "-4": 10.65}, "formation_energy_with_fermi_level_in_mid_gap_eV": 1.78, "growth_for_these_energies": {"favours_the_defect": "most", "chemical_potentials_from_elements_at_0_K_eV": {"As": 0.0, "Ga": -0.91}, "in_equilibrium_with": ["elemental As", "solid GaAs from the Materials Project"]}, "opposite_growth": {"chemical_potentials_from_elements_at_0_K_eV": {"As": -0.91, "Ga": 0.0}, "in_equilibrium_with": ["elemental Ga", "solid GaAs from the Materials Project"], "adds_to_formation_energy_eV": 1.81}, "unpaired_electrons": {"+2": 0, "+1": 1, "0": 0, "-1": 1, "-2": 0}, "capture_of_a_carrier": {"charge_before": 1, "captures": "electron", "zero_phonon_line_eV": 1.15, "relaxation_energy_eV": 0.2, "mean_phonon_energy_meV": 31, "huang_rhys_factor": 6.4, "classical_barrier_to_nonradiative_capture_eV": 1.13, "emission_peak_if_radiative_eV": 0.95, "emission_width_at_300_K_eV": 0.25}}, "ground_state": {"method": "r²SCAN", "program": "our DFT code", "energy_above_hull_meV_per_atom": 3, "magnetic_order": "none"}, "notes_on_the_results": {"notes": ["Aligned by the mean electrostatic potential, HSE06's valence-band top lies 0.20 eV below r²SCAN's, and its conduction-band bottom 0.22 eV above r²SCAN's, whose gap is 1.63 eV with the supercell's settings. Unless it is said below, a deep level stays put while those edges move, so its depth changes by that edge's shift.", "At a charge of +2, it has 2 P at 2.36 Å and 2 As at 2.47 Å, where Ga had 2 P at 2.37 Å and 2 As at 2.45 Å. At a charge of +1, with one unpaired electron and 79% of the atoms' spin on two P and three As, it has 2 P at 2.44 Å and 2 As at 2.52 Å, where Ga had 2 P at 2.37 Å and 2 As at 2.45 Å. At a charge of 0, it has 2 P at 2.53 Å and 2 As at 2.55 to 2.60 Å, where Ga had 2 P at 2.37 Å and 2 As at 2.45 Å. At a charge of −1, with one unpaired electron and 45% of the atoms' spin on one As, it has 2 P at 2.43 Å and 1 As at 2.55 Å, where Ga had 2 P at 2.37 Å and 2 As at 2.45 Å (of which 1 As is now 3.16 Å away), and lies 0.9 Å off the site. At a charge of −2, it has 2 P at 2.51 to 2.59 Å, 2 As at 2.58 to 3.12 Å and 1 Ga at 2.63 Å, where Ga had 2 P at 2.37 Å and 2 As at 2.45 Å, and lies 0.9 Å off the site.", "These energies put the crystal 3 meV per atom above its competing phases of other formulas, which is within the functional's error, so it is taken as level with them, which narrows the chemical potentials' range or fixes them.", "At a charge of +1 the defect can capture an electron from the conduction-band bottom, which frees 1.15 eV. The atoms then move, by 2.0 amu^½ Å in mass-weighted distance, and give 0.20 eV to phonons, so the emission peaks at 0.95 eV. Of that relaxation, 0.03 eV is the correction for the cell's size, mostly for the ions' polarisation beyond it. The motion and its forces are only those within the cell. By the forces that set off that motion, the phonons' mean energy is 31 meV, and so the Huang–Rhys factor is 6.4. That makes the band 0.19 eV wide at half its height in the cold, and 0.25 eV at 300 K. The two states' parabolas cross 1.1 eV up, which is the classical barrier to capture without light. Any error in HSE06's gap passes into these energies. Stiff modes rule the phonons' mean energy, so the Huang–Rhys factor is a lower bound. In our tests in GaN, this method's emission peaks were 0.15 to 0.9 eV too low.", "That near the conduction-band bottom, and at so high a charge, (−1/−2) may not lie in the gap at all, given the error of the correction for the cell's size.", "At a charge of −3 and −4, where it isn't stable, the last carriers may be the band's own, which only so small a cell holds near the defect. The size correction reaches 2.2 eV, so the energy at a charge of −4 is less sure. The level (−1/−2) lies inside r²SCAN's own conduction band, and would leave the gap if it moved with that edge to HSE06's. The charge −1 is stable by only 0.10 eV, which is within this method's error, so it may not be stable at all. Only the nearest neighbours are listed, so longer bonds may be left out.", "The remaining notes are on the crystal's structure and ground state.", "An estimate puts this formula's other structure higher. It rests on a stored DFT result in our DFT code's r²SCAN+rVV10, shifted by a fit to the scale of our DFT code's r²SCAN. Only the shift depends on a structure that a learned potential relaxed."], "on_the_method": {"known_error": "This sort of defect wasn't checked systematically, but donors' levels deeper than 0.1 eV were 0.4 eV from measured ones on average, and anion vacancies' 0.6 eV; formation energies were 0.5 eV off for Schottky and Frenkel pairs, nearly all in halides, and a like calculation of neutral oxygen vacancies was 0.8 eV off."}}, "run_times": {"this_property": ["Our DFT code, r²SCAN single point (8 atoms, 75 k-points): 8 s on 4 vCPUs (Intel Xeon).", "Our DFT code, HSE06 single point with band energies (8 atoms, 75 k-points, bands at 3 k-points): 26 s on 16 vCPUs (AMD EPYC).", "Our DFT code, r²SCAN single point with band energies (8 atoms, 147 k-points, bands at 4 k-points): 10 s on 4 vCPUs (Intel Xeon).", "Our DFT code, r²SCAN DFPT Γ-point phonons, permittivity and Born charges with their ground state (8 atoms, 5×5×5 k-mesh, 8×8×8 k-mesh for the density and further k-points of its own for the field's response): 42 s on 16 vCPUs (AMD EPYC).", "pydefect, finite-size charge corrections, 25 runs: 1 to 4 s each on 4 vCPUs, summing to 65 s.", "Its runs, timed or not, include those on the perfect crystal, and any on an element, but not those behind its hull of competing phases."]}}